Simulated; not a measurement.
{"material": "amorphous SiO₂/largely crystalline HfO₂ with an oxide layer of 50% Ba and 50% P", "family": "dipole layers between amorphous silica and largely crystalline hafnia", "design": {"dopant": "P", "codopant": "Ba", "share": 50}, "added_cations_1e14_per_cm2": {"Ba": 3.63, "P": 3.63}, "method": "Learned potentials made this structure. NEP89 quenched the two films, and PET-MAD relaxed them, and then, with every mass set to 25 u, melted the middle of the stack at 5000 K, held it at 3200 K for 4.5 ps, cooled it to 1400 K in 9 ps and then to 100 K, and relaxed it. r²SCAN at 500 eV (PAW, Γ point, dipole correction) then relaxed it for up to 12 steps, towards 0.12 eV/Å. Atoms tagged 0 stayed where the potentials put them, and those tagged 2 moved as one body. The undoped stacks' and crystalline oxides' values were calculated beforehand in the DFT code, with the same PAW files. A threshold shift is the vacuum step of a blank, which is the same stack with a layer of HfO₂, less this stack's. In trials with P alone, no chain of bonds joined the silica to the hafnia in 3 of 16 cells. The shift of such a cell is that of two separate faces with the oxide between them, and not of a bonded gate stack.", "check_against_measurements": "This method missed its check: for six elements, differences between mean shifts were 0.32 V off, where 0.25 was allowed and predicting no change gives 0.44. That supports a large change's direction, and not its size. The other quantities are unchecked. No measured shift was compared for Ba. No measured shift was compared for P.", "limits": "There is no silicon channel, gate metal or fixed charge, and the layer was put at the interface by hand. The potentials have no explicit long-range electrostatics. PET-MAD's energies favour large dipoles more than r²SCAN's do, so it probably exaggerates differences between layers. The slab's free faces can set its gap. The melt's height is fixed by an assumed volume for each oxide, which the added thickness mostly repeats.", "note": "This is one small glass. Its step scatters from glass to glass by 0.6 to 1.2 V, depending on the layer, so only the mean of many is a prediction. A state's shares are as the DFT code divides it among the atoms, and another division would give other shares.", "zero_of_the_shifts": "The blank only adds HfO₂ to HfO₂, which should shift nothing, yet its vacuum step lies 0.26 ± 0.05 V from that of the stack with no layer, for an unknown cause. So the zero of these shifts is unsure by about that much, and those from the blank were mostly more negative than the measured ones.", "threshold_shift_of_all_cells_V": {"mean": -0.84, "standard_error": 0.082, "cells": 128, "mean_from_the_stack_with_no_layer": -0.575}, "r2SCAN": {"vacuum_step_hafnia_less_silica_eV": -0.704, "slab_gap_eV": 4.073, "highest_filled_state_shares": {"O": 0.93, "Si": 0.0, "Hf": 0.05, "P": 0.0, "Ba": 0.02}, "lowest_empty_state_shares": {"O": 0.4, "Si": 0.0, "Hf": 0.6, "P": 0.0, "Ba": 0.0}, "threshold_shift_V": -0.79, "largest_force_left_eV_per_angstrom": 0.118, "dopants": {"Ba": {"effective_coordination_number": 5.09, "oxygen_bond_angstrom": 2.692, "share_of_its_oxygens_on_Si": 0.21, "share_of_its_oxygens_on_Hf": 0.42}, "P": {"effective_coordination_number": 3.86, "oxygen_bond_angstrom": 1.537, "share_of_its_oxygens_on_Si": 0.13, "share_of_its_oxygens_on_Hf": 0.4}}, "Si_O_Si_bridges": 46, "oxygens_on_one_Si": 4, "O_O_bonds": 0}, "HSE06_on_that_structure": {"vacuum_step_hafnia_less_silica_eV": -0.805, "slab_gap_eV": 5.078}, "structure_from_the_learned_potentials": {"cell_angstrom": [10.5, 10.5, 30.0], "elements": "O Si Si O O Si Si O O Si O O Si O O O O O Si O O O O O O O O O Si O O Si O O O Si Si O O O Si O O O Si O O Si O O Si Si Si O Si O O O O Si O O Si Si Si O Si Si O O O O Hf Hf O Hf Hf O O O Hf Hf O O O O O O O O O O Hf O O O Hf Hf Hf O O O O O O Hf O Hf O O O O O O O O O Hf Hf Hf O O O Hf O O O Hf O O Hf Hf Hf O O Hf O O Hf O O Hf O Hf O P P O O O O O P O P Ba Ba O O Ba Ba O O O O O", "tags": "1000101111101001001100001010101011101111000010000101110001101010001001101211121122121222121222211212211122211212112222212111111212112122221111221111111111111111111111", "positions_angstrom": [[10.278, 10.484, 10.159], [2.773, 7.508, 6.157], [5.548, 6.995, 6.961], [3.584, 1.217, 7.902], [2.709, 1.612, 10.279], [3.217, 6.475, 8.667], [10.376, 4.802, 10.611], [0.123, 3.032, 13.962], [4.447, 10.028, 9.789], [5.226, 9.246, 11.026], [8.212, 2.554, 9.266], [2.497, 7.604, 7.756], [1.156, 1.945, 13.534], [8.548, 8.969, 5.999], [0.393, 4.509, 6.735], [10.168, 8.699, 12.145], [6.854, 7.806, 7.473], [10.115, 5.268, 9.098], [3.989, 1.03, 9.44], [4.01, 8.635, 11.915], [9.142, 8.653, 8.569], [6.147, 5.694, 6.199], [2.276, 0.732, 5.769], [8.913, 0.657, 7.536], [1.201, 3.903, 10.742], [10.33, 0.14, 5.392], [0.595, 0.722, 12.581], [8.212, 4.478, 7.443], [10.068, 10.298, 11.785], [4.796, 1.503, 5.619], [9.03, 4.116, 11.208], [2.027, 4.667, 6.689], [3.144, 6.67, 10.252], [8.536, 0.017, 12.253], [5.251, 2.013, 9.79], [0.05, 9.358, 8.989], [5.225, 3.631, 9.636], [2.429, 2.607, 12.646], [5.892, 10.432, 11.979], [1.871, 7.375, 12.324], [6.69, 4.342, 6.9], [7.545, 0.778, 5.275], [4.416, 7.71, 6.004], [2.776, 3.269, 6.279], [7.262, 0.587, 11.455], [5.593, 3.934, 8.042], [2.401, 5.958, 5.721], [9.656, 5.201, 7.551], [9.346, 6.672, 6.94], [7.314, 2.177, 11.724], [8.824, 0.057, 6.004], [2.56, 3.034, 11.069], [0.609, 7.632, 11.383], [0.845, 8.2, 9.876], [1.202, 10.078, 6.097], [2.55, 5.073, 8.177], [4.798, 6.534, 8.321], [10.313, 6.215, 11.419], [3.827, 3.953, 10.46], [6.364, 1.635, 6.032], [6.507, 4.28, 10.434], [6.475, 1.238, 7.615], [7.78, 3.276, 10.656], [3.366, 1.736, 6.386], [7.773, 1.135, 8.598], [0.888, 9.844, 7.687], [3.36, 7.183, 11.773], [8.456, 7.984, 7.265], [6.737, 3.186, 5.787], [6.288, 8.116, 10.74], [7.445, 0.204, 9.87], [1.851, 8.677, 5.503], [4.61, 3.241, 20.561], [4.607, 2.298, 24.299], [2.958, 9.96, 21.019], [8.145, 3.261, 20.544], [1.093, 8.606, 20.566], [2.856, 1.15, 24.723], [6.394, 2.196, 20.662], [6.703, 5.924, 17.308], [2.854, 10.216, 23.195], [6.36, 10.214, 23.194], [4.712, 9.821, 19.003], [4.607, 3.551, 22.717], [6.412, 7.393, 20.861], [6.359, 8.841, 24.664], [9.857, 8.84, 24.675], [8.118, 8.803, 22.712], [8.162, 9.959, 18.976], [2.855, 6.402, 24.724], [6.386, 9.945, 21.023], [4.607, 0.826, 22.908], [9.854, 4.96, 23.2], [8.106, 6.079, 22.904], [6.358, 1.149, 24.722], [4.588, 1.904, 18.992], [8.049, 8.696, 20.588], [4.606, 7.549, 24.296], [2.843, 6.035, 19.31], [1.099, 8.803, 22.712], [8.109, 3.553, 22.715], [9.788, 10.008, 20.994], [9.766, 7.475, 20.74], [8.195, 1.985, 18.903], [1.106, 0.83, 22.906], [2.853, 4.962, 23.202], [4.605, 6.076, 22.909], [1.123, 3.467, 20.653], [6.283, 4.654, 21.086], [6.358, 3.591, 24.67], [2.632, 2.159, 20.424], [8.109, 0.83, 22.904], [1.097, 7.177, 19.06], [2.839, 7.478, 20.812], [1.106, 3.551, 22.72], [2.852, 8.842, 24.664], [6.357, 6.401, 24.722], [8.109, 2.296, 24.297], [6.357, 4.963, 23.199], [6.269, 5.902, 19.454], [4.608, 8.801, 22.712], [4.66, 4.579, 19.064], [2.863, 4.718, 21.005], [6.436, 0.809, 18.993], [1.129, 10.132, 19.189], [10.086, 2.172, 20.462], [9.893, 4.713, 21.094], [8.108, 7.549, 24.295], [5.996, 4.885, 13.879], [9.852, 3.588, 24.673], [9.799, 0.658, 19.137], [3.073, 0.519, 19.23], [1.103, 7.55, 24.296], [0.968, 4.642, 19.036], [9.854, 6.397, 24.724], [9.857, 10.211, 23.197], [9.856, 1.146, 24.725], [1.104, 6.077, 22.908], [4.662, 8.535, 20.604], [8.117, 4.777, 19.279], [3.213, 7.928, 16.005], [9.88, 5.984, 19.38], [2.856, 3.591, 24.675], [1.106, 2.296, 24.302], [9.281, 6.201, 17.263], [7.901, 6.914, 17.294], [2.777, 6.505, 15.916], [2.322, 2.855, 16.576], [0.378, 1.368, 17.219], [5.635, 7.379, 14.128], [7.926, 7.327, 18.862], [2.755, 0.462, 17.132], [5.015, 6.009, 13.97], [2.861, 5.744, 17.262], [1.757, 1.441, 16.481], [7.61, 6.856, 12.304], [0.134, 4.268, 16.09], [3.994, 5.652, 15.128], [1.673, 1.097, 14.932], [5.319, 9.294, 16.057], [4.954, 3.384, 16.655], [6.185, 1.02, 17.098], [7.716, 8.063, 16.372], [4.136, 6.039, 12.635], [1.52, 6.176, 15.187], [4.61, 7.104, 19.091]]}, "structure_after_r2SCAN": {"cell_angstrom": [10.5, 10.5, 30.0], "elements": "O Si Si O O Si Si O O Si O O Si O O O O O Si O O O O O O O O O Si O O Si O O O Si Si O O O Si O O O Si O O Si O O Si Si Si O Si O O O O Si O O Si Si Si O Si Si O O O O Hf Hf O Hf Hf O O O Hf Hf O O O O O O O O O O Hf O O O Hf Hf Hf O O O O O O Hf O Hf O O O O O O O O O Hf Hf Hf O O O Hf O O O Hf O O Hf Hf Hf O O Hf O O Hf O O Hf O Hf O P P O O O O O P O P Ba Ba O O Ba Ba O O O O O", "tags": "1000101111101001001100001010101011101111000010000101110001101010001001101211121122121222121222211212211122211212112222212111111212112122221111221111111111111111111111", "positions_angstrom": [[10.278, 10.501, 10.122], [2.773, 7.508, 6.157], [5.548, 6.995, 6.961], [3.584, 1.217, 7.902], [2.749, 1.635, 10.249], [3.217, 6.475, 8.667], [10.421, 4.808, 10.602], [0.169, 3.106, 13.759], [4.52, 10.062, 9.736], [5.299, 9.281, 10.968], [8.23, 2.553, 9.264], [2.497, 7.604, 7.756], [1.225, 2.024, 13.382], [8.548, 8.969, 5.999], [0.393, 4.509, 6.735], [10.223, 8.727, 12.105], [6.854, 7.806, 7.473], [10.115, 5.268, 9.098], [4.031, 1.054, 9.427], [4.057, 8.701, 11.827], [9.142, 8.653, 8.569], [6.147, 5.694, 6.199], [2.276, 0.732, 5.769], [8.913, 0.657, 7.536], [1.225, 3.885, 10.666], [10.33, 0.14, 5.392], [0.684, 0.775, 12.454], [8.212, 4.478, 7.443], [10.117, 10.329, 11.752], [4.796, 1.503, 5.619], [9.061, 4.156, 11.2], [2.027, 4.667, 6.689], [3.119, 6.678, 10.24], [8.597, 0.049, 12.249], [5.286, 2.036, 9.794], [0.05, 9.358, 8.989], [5.262, 3.651, 9.632], [2.537, 2.689, 12.578], [5.946, 10.451, 11.96], [1.953, 7.469, 12.314], [6.69, 4.342, 6.9], [7.545, 0.778, 5.275], [4.416, 7.71, 6.004], [2.776, 3.269, 6.279], [7.316, 0.615, 11.459], [5.593, 3.934, 8.042], [2.401, 5.958, 5.721], [9.656, 5.201, 7.551], [9.346, 6.672, 6.94], [7.359, 2.205, 11.728], [8.824, 0.057, 6.004], [2.608, 3.072, 11.002], [0.693, 7.661, 11.371], [0.868, 8.21, 9.851], [1.202, 10.078, 6.097], [2.55, 5.073, 8.177], [4.798, 6.534, 8.321], [10.444, 6.219, 11.412], [3.859, 3.999, 10.409], [6.364, 1.635, 6.032], [6.549, 4.298, 10.408], [6.475, 1.238, 7.615], [7.817, 3.302, 10.652], [3.366, 1.736, 6.386], [7.773, 1.135, 8.598], [0.888, 9.844, 7.687], [3.422, 7.25, 11.725], [8.456, 7.984, 7.265], [6.737, 3.186, 5.787], [6.346, 8.157, 10.639], [7.476, 0.215, 9.877], [1.851, 8.677, 5.503], [4.932, 3.617, 20.192], [4.93, 2.675, 23.931], [3.293, 10.329, 20.676], [8.46, 3.634, 20.187], [1.404, 8.962, 20.217], [3.179, 1.526, 24.355], [6.714, 2.574, 20.307], [7.044, 6.278, 16.917], [3.177, 10.592, 22.828], [6.683, 10.591, 22.826], [5.019, 10.159, 18.647], [4.93, 3.928, 22.35], [6.741, 7.752, 20.469], [6.682, 9.218, 24.296], [10.18, 9.217, 24.308], [8.441, 9.18, 22.345], [8.492, 10.312, 18.619], [3.178, 6.779, 24.357], [6.703, 10.313, 20.647], [4.93, 1.203, 22.54], [10.178, 5.337, 22.832], [8.43, 6.456, 22.537], [6.681, 1.526, 24.354], [4.915, 2.246, 18.654], [8.369, 9.054, 20.226], [4.93, 7.925, 23.928], [3.161, 6.399, 18.976], [1.422, 9.179, 22.345], [8.432, 3.93, 22.348], [10.102, 10.374, 20.645], [10.068, 7.842, 20.373], [8.509, 2.345, 18.553], [1.429, 1.206, 22.539], [3.177, 5.338, 22.835], [4.929, 6.453, 22.542], [1.429, 3.832, 20.294], [6.601, 5.033, 20.708], [6.682, 3.967, 24.302], [2.937, 2.538, 20.048], [8.432, 1.206, 22.536], [1.417, 7.534, 18.729], [3.166, 7.849, 20.461], [1.429, 3.928, 22.352], [3.176, 9.218, 24.296], [6.68, 6.778, 24.355], [8.432, 2.673, 23.93], [6.68, 5.339, 22.832], [6.591, 6.258, 19.058], [4.931, 9.178, 22.345], [4.997, 4.926, 18.676], [3.179, 5.084, 20.638], [6.763, 1.15, 18.661], [1.451, 10.483, 18.871], [10.393, 2.546, 20.126], [10.211, 5.098, 20.731], [8.432, 7.925, 23.928], [6.272, 5.077, 13.638], [10.176, 3.965, 24.306], [10.116, 1.02, 18.816], [3.391, 0.874, 18.918], [1.426, 7.926, 23.929], [1.247, 4.979, 18.667], [10.177, 6.774, 24.357], [10.18, 10.587, 22.83], [10.18, 1.522, 24.357], [1.428, 6.454, 22.541], [4.987, 8.886, 20.245], [8.439, 5.139, 18.907], [3.405, 8.155, 15.562], [10.204, 6.348, 19.018], [3.18, 3.968, 24.307], [1.429, 2.672, 23.934], [9.627, 6.554, 16.893], [8.246, 7.263, 16.903], [3.023, 6.715, 15.585], [2.598, 3.118, 16.123], [0.686, 1.736, 17.005], [5.869, 7.557, 13.852], [8.237, 7.704, 18.455], [3.056, 0.779, 16.842], [5.269, 6.179, 13.764], [3.054, 6.064, 16.974], [2.023, 1.714, 16.198], [7.819, 6.992, 12.172], [0.341, 4.489, 15.819], [4.338, 5.847, 14.982], [1.791, 1.199, 14.731], [5.585, 9.482, 15.844], [5.264, 3.568, 16.297], [6.482, 1.272, 16.763], [8.077, 8.376, 15.937], [4.282, 6.125, 12.517], [1.84, 6.257, 14.802], [4.92, 7.461, 18.713]]}, "run_times": ["melt and quench of 2 cells with the learned potential PET-MAD, 64 runs (166 atoms): 2,567 to 7,205 s each on 4 vCPUs (AMD EPYC, Intel Xeon).", "r²SCAN relaxation, 128 runs (166 atoms): 124 to 1,775 s each on 16 vCPUs (AMD EPYC, Intel Xeon).", "HSE06 single point, 4 runs (166 atoms): 391 to 830 s each on 16 vCPUs (AMD EPYC)."]}